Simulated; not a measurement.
{"formula": "Ta3Mo2Cr", "space_group": "Cmmm", "property": "magnetic ground state among collinear orders", "method": {"name": "r²SCAN", "program": "dft", "known_error": "On metals of V to Ni other than oxides and halides in our tests, it told rightly whether a magnet has a net moment or is an antiferromagnet in 82 of 96, made strong magnets' net moments 14% too large on average, and gave moments to 13 of 22 that have no magnetic order. Its competing phases and elements may have used any of our builds. Put on one zero, their energies agreed within 0.13 meV per atom in nine of ten, but about one magnetic run in fifty ended in another state."}, "notes": ["The moments are spins alone, and a site's is that within a sphere whose radius is about 0.4 of its atom's shortest bond.", "A label such as Ta2 counts that element's sites, in the structure's order.", "The values with spin–orbit coupling rest on a further run, with no atom moved and the spins started along c. All the others leave it out.", "r²SCAN puts the magnetic metals Cr, Fe and Co too low in energy beside many of their compounds, so one that has been made can seem unstable, most of all where that element is among its competing phases.", "Plain r²SCAN's moments in the antiferromagnetic metals that we tested were about right where the measured ones are large, but 1 to 2 μB too high where those are about 2 μB or less. Plain r²SCAN also gives moments, small or large, to many metals that have no magnetic order."], "caution": "Some of these results are doubtful; see the notes after them.", "values": {"magnetic_order": "antiferromagnetic", "kind_of_order_is_decided_in_this_method": true, "net_moment_μB_per_formula_unit": 0.0, "site_moments_μB": {"Ta2": [0.17, -0.17], "Cr": [1.64, -1.64]}, "with_spin_orbit": {"sizes_of_spin_moments_μB": {"Ta": {"from": 0.0, "to": 0.16}, "Cr": 1.64}}, "without_it_on_the_same_k_points": {"sizes_of_spin_moments_μB": {"Ta": {"from": 0.0, "to": 0.17}, "Cr": 1.65}}, "list_of_orders": [{"order": "the ground state's order (spins opposed in none of the Cr–Cr pairs at 3.13 Å, all at 4.57 Å and all at 6.37 Å)", "energy_meV_per_magnetic_atom": -31}, {"order": "spins opposed in none of the Cr–Cr pairs at 3.13 Å, none at 4.57 Å and all at 6.37 Å", "energy_meV_per_magnetic_atom": -16.6}, {"order": "spins opposed in none of the Cr–Cr pairs at 3.13 Å, all at 4.57 Å and none at 6.37 Å", "energy_meV_per_magnetic_atom": -16.2}, {"order": "spins opposed in half of the Cr–Cr pairs at 3.13 Å, all at 4.57 Å and none at 6.37 Å (1.2 μB on Cr)", "energy_meV_per_magnetic_atom": -3.6}, {"order": "parallel spins (1.1 μB on Cr)", "energy_meV_per_magnetic_atom": 0}, {"order": "spins opposed in all of the Cr–Cr pairs at 3.13 Å, all at 4.57 Å and none at 6.37 Å (0.9 μB on Cr)", "energy_meV_per_magnetic_atom": 22}]}, "structure": {"cell": {"a": 4.501, "b": 13.569, "c": 6.361}, "sites": [["Ta", "4k", 0, 0, 0.2511], ["Ta", "8n", 0, 0.3325, 0.2517], ["Mo", "2b", 0.5, 0, 0], ["Mo", "2c", 0.5, 0, 0.5], ["Mo", "4i", 0, 0.1669, 0], ["Cr", "4j", 0, 0.171, 0.5]], "relaxed_in": "r²SCAN", "starting_structure": "a calculated one from the Alexandria database"}, "ground_state": {"method": "r²SCAN", "program": "dft", "energy_above_hull_meV_per_atom": 62}, "notes_on_the_results": {"notes": ["By their coarse meshes of k-points, the list's energies can be several meV off.", "Spins are parallel out to 4.50 Å, and opposed in all of the Cr–Cr pairs at 4.64 Å and in all at 6.36 Å.", "This is the lowest state found from 18 collinear starts. The list's distances and energies, per Cr, are from rougher runs with fewer k-points, on the structure relaxed from parallel spins. With the two compared states relaxed and with the full k-points, this state lies 28 meV per Cr below parallel spins. The list leaves out further states, from +7.1 up."]}}